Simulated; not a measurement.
{"formula": "ZnIn2SnO6", "space_group": "R3", "property": "piezoelectric response", "method": {"name": "r²SCAN, from the Berry phases and stresses of strained cells, the Born charges and the vibrations at Γ, at 0 K", "program": "dft", "known_error": "In our tests of r²SCAN on three crystals like wurtzite, d₃₃ was 2 to 20% from the measured one, and a soft crystal's coefficients, or those whose electrons' and atoms' parts largely cancel, can be much further off."}, "notes": ["The coefficients are the independent ones of one domain, in Voigt's notation, with x along a and y in the plane of a and b. e is for a held strain, and d for a free crystal. Both change sign in the inverted crystal.", "The values leave out spin–orbit coupling.", "The remaining notes are on the crystal's structure and ground state.", "The gap of an oxide of Zn, Cd, In or tetravalent Sn in r²SCAN is often half the real one."], "structure": {"cell": {"a": 5.398, "c": 14.326}, "sites": [["Zn", "3a", 0, 0, 0], ["In", "3a", 0, 0, 0.2199], ["In", "3a", 0, 0, 0.7235], ["Sn", "3a", 0, 0, 0.5121], ["O", "9b", 0.012, 0.7118, 0.6112], ["O", "9b", 0.0198, 0.3137, 0.1135]], "relaxed_in": "r²SCAN", "starting_structure": "a calculated one from the Alexandria database"}, "values": {"largest_longitudinal_e_C_per_m2": 1.24, "largest_longitudinal_d_pC_per_N": 5.1, "largest_shear_d_pC_per_N": 6.7, "size_of_hydrostatic_d_pC_per_N": 6.1, "largest_longitudinal_g_mV_m_per_N": 34.2, "largest_thickness_coupling_k2_percent": 4.4, "largest_shear_thickness_coupling_k2_percent": 1.9, "largest_clamped_film_e31f_C_per_m2": 0.44, "largest_harvesting_figure_GPa": 1.8, "e_C_per_m2": {"e11": -0.11, "e14": 0.18, "e15": -0.24, "e22": -0.07, "e31": -0.76, "e33": -1.24}, "d_pC_per_N": {"d11": -1.5, "d14": 4.1, "d15": -5.3, "d22": -0.8, "d31": -0.5, "d33": -5.1}, "elastic_constants_GPa": {"C11": 293, "C12": 153, "C13": 105, "C33": 221, "C44": 54.0, "C14": 15.6, "C15": -6.9}}, "ground_state": {"method": "r²SCAN", "program": "dft", "energy_above_hull_meV_per_atom": 40, "magnetic_order": "none"}, "notes_on_the_results": {"notes": ["The longitudinal e is largest in size along c, at −1.24 C/m². Of that, +0.01 comes from the electrons with the atoms held, and −1.25 from the atoms' shifts, which follow the vibration at 212 cm⁻¹ (55% In and 32% O, by kinetic energy).", "A plate's most nearly longitudinal thickness vibration has a coupling k² of up to 4.4%, with the plate's normal along c. Along it, the static permittivity with the cell held is 17.1, and the stiffness against stretching is 221 GPa. A shear thickness vibration's k² is up to 1.9%, with the normal along (x, y, z) = (0.87, 0.32, 0.38). Its motion is along (x, y, z) = (0.05, −0.69, 0.72), with an e of 0.32 C/m² in size and a stiffness at zero field of 50.6 GPa. The static permittivity along that normal is 12.3.", "In a film that its substrate holds in the plane, the transverse coefficient e₃₁,f, which is the charge on its faces for a stretch in the plane, is up to 0.44 C/m² in size, with the film's normal along (x, y, z) = (0.68, 0.68, 0.29). With that normal, e₃₁,f is −0.44 C/m² for a stretch along (x, y, z) = (−0.52, 0.72, −0.45), against +0.01 for one across that. Of the −0.44, −0.05 comes from the electrons with the atoms held, and −0.39 from the atoms' shifts, to which the vibration at 391 cm⁻¹ (95% O, by kinetic energy) gives −0.27. The harvesting figure e₃₁,f²/ε is up to 1.8 GPa, with the normal along (x, y, z) = (0.69, 0.69, 0.22), where e₃₁,f is 0.43 C/m² in size and the film's relative permittivity is 11.9.", "In size, the largest longitudinal d is 5.1 pC/N, along c. The largest voltage coefficient g of a plate with electrodes on its faces, which is d over the free crystal's permittivity, both along its normal, is 34.2 mV m/N, along (x, y, z) = (−0.27, 0.72, 0.64). The largest shear coefficient of any cut is 6.7 pC/N in size, with the field along (x, y, z) = (0.86, 0.43, 0.28), and the shear in a plane that contains the field. The hydrostatic coefficient, which is the polarisation that an equal pressure on all sides gives, is 6.1 pC/N in size. For a field along the polar axis, in whichever sense gives the larger result, the least of the three principal strain coefficients is 0.5 pC/N. That is no further from zero than its error of 0.8 pC/N, so its sign isn't settled."]}, "run_times": {"this_property": ["r²SCAN DFPT Γ-point phonons, permittivity and Born charges with their ground state (10 atoms, 5×5×5 k-mesh, further k-points of its own for the field's response): 35 s on 16 vCPUs (AMD EPYC).", "r²SCAN single point with Berry-phase polarisation, 5 runs (10 atoms, 6×6×6 k-mesh): 30 to 57 s each on 4 vCPUs (AMD EPYC), summing to 4.3 min.", "Together these used 26 vCPU-minutes."]}}